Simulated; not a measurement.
{"formula": "Cs3YSb2", "space_group": "Ibam", "property": "relaxed structure and formation energy", "method": {"name": "r²SCAN+rVV10", "program": "dft"}, "notes": ["A learned potential took the relaxation's first steps, and DFT finished it. No distortion of lower symmetry was looked for, except any that an order of spins or orbitals brings, so the crystal may be unstable against one.", "The values with spin–orbit coupling rest on a further run, with no atom moved. All the others leave it out.", "The hull is built from a list of measured and predicted phases of these elements, in the same method. Most of those were relaxed by a learned potential and then loosely by DFT, which in a few left the potential's cell as it was.", "In our tests the cohesive energies of 22 transition metals missed by 0.4 eV per atom on average, and a compound carries its elements' errors in proportion.", "A label such as Cs1 counts that element's sites, in the structure's order.", "The formation energy is relative to bcc Cs, hcp Y (ferromagnetic in r²SCAN+rVV10, unlike the real metal; the moments lower that metal by about 40 meV per Y atom) and rhombohedral Sb.", "Our list of phases has no other structure of this formula, so none was compared.", "Without spin–orbit coupling, a narrow gap in r²SCAN+rVV10 of a compound of Sb, Te, Hg or Tl can be too wide as well as too narrow."], "values": {"formation_energy_eV_per_atom": -0.834, "energy_above_hull_meV_per_atom": 20, "cohesive_energy_eV_per_atom": 2.88, "band_gap_eV": 1.12, "gap_is_direct": true, "least_direct_gap_eV": 1.12, "density_g_per_cm3": 4.1, "volume_Å3_per_atom": 49.31, "magnetic_order": "none", "formation_energy_with_spin_orbit_eV_per_atom": -0.835, "band_gap_with_spin_orbit_eV": 1.1, "least_direct_gap_with_spin_orbit_eV": 1.1, "dimensions_of_bonding": 3, "is_polar": false, "nearest_neighbours_Å": {"Y–Sb": 3.04, "Cs–Sb": 3.81}, "neighbours": {"Cs1": "4 Sb at 3.81 Å and 6 Cs (2 at 3.88 and 4 at 4.37 Å)", "Cs2": "4 Sb (1 at 3.83, 1 at 4.00 and 2 at 4.15 Å), 2 Y at 4.18 Å and 4 Cs (2 at 4.37 and 2 at 4.54 Å) [1 more Sb at 4.74 Å]", "Y": "4 Sb at 3.04 Å, 2 Y at 3.88 Å and 4 Cs at 4.18 Å", "Sb": "2 Y at 3.04 Å (79° apart) and 6 Cs at 3.81 to 4.15 Å [1 more Cs at 4.74 Å]"}, "lowest_mixture_of_other_formulas": [{"formula": "Cs3Sb", "space_group": "Pmmn", "share_of_atoms": 0.667, "formation_energy_eV_per_atom": -0.578, "structure_is_from": "our own calculations"}, {"formula": "YSb", "space_group": "Fm-3m", "share_of_atoms": 0.333, "formation_energy_eV_per_atom": -1.405, "structure_is_from": "the Materials Project"}], "energy_above_that_mixture_meV_per_atom": 20}, "structure": {"cell": {"a": 8.988, "b": 16.967, "c": 7.76}, "sites": [["Cs", "4a", 0, 0, 0.25], ["Cs", "8j", 0.2299, 0.3186, 0], ["Y", "4b", 0.5, 0, 0.25], ["Sb", "8j", 0.1851, 0.5971, 0]], "relaxed_in": "r²SCAN+rVV10", "before_relaxation": {"source": "a guess, made by putting other elements into another crystal's structure, and relaxing or resizing it with learned potentials", "space_group": "Ibam", "cell": {"a": 8.952, "b": 17.103, "c": 7.76}, "sites": [["Cs", "4a", 0, 0, 0.25], ["Cs", "8j", 0.2329, 0.3188, 0], ["Y", "4b", 0.5, 0, 0.25], ["Sb", "8j", 0.1874, 0.5974, 0]]}}, "notes_on_the_results": {"notes": ["The relaxed crystal is itself among the listed phases, one built by analogy with a form of Cs₃AlSb₂.", "No moments survive from a start with parallel spins.", "The band gap is direct, at Γ."], "on_the_method": {"known_error": "On compounds with a large volume per atom in our tests, it missed measured formation enthalpies by 0.06 eV per atom and volumes by 1.7% on average. Its competing phases and elements may have used any of our builds. Put on one zero, their energies agreed within 0.13 meV per atom in nine of ten, but about one magnetic run in fifty ended in another state."}}, "run_times": {"relaxation_and_ground_state": ["The learned potential PET-MAD, first guess at the structure, which DFT may not use (12 atoms): 10 s on 4 vCPUs (Intel Xeon).", "r²SCAN+rVV10 single point, 2 runs (12 atoms, 16 k-points): 14 s (spin-polarised) and 22 s on 4 vCPUs.", "r²SCAN+rVV10 relaxation (12 atoms, 16 k-points, 7 steps): 27 s on 4 vCPUs (AMD EPYC).", "r²SCAN+rVV10 relaxation (12 atoms, 75 k-points, 2 steps): 9 s on 16 vCPUs (AMD EPYC).", "r²SCAN+rVV10 single point with band energies (12 atoms, 16 k-points, bands at 32 k-points): 12 s on 16 vCPUs (AMD EPYC).", "r²SCAN+rVV10 single point with band energies (12 atoms, 16 k-points, bands at 4 k-points): 25 s on 4 vCPUs (Intel Xeon).", "r²SCAN+rVV10+SOC single point with band energies (12 atoms, 16 k-points, bands at 8 k-points): 11 s on 16 vCPUs (AMD EPYC).", "Together these used 15 vCPU-minutes."]}}